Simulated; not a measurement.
{"formula": "Mg5ZnO6", "space_group": "C2/m", "property": "core-level binding energy in X-ray photoemission", "of": {"line": "Mg 2p3/2"}, "method": {"name": "HSE06 without the valence electrons' spin–orbit coupling, with a core electron taken out of one atom in a supercell of 60 atoms, and the valence electrons relaxed (ΔSCF)", "program": "dft", "known_error": "In our tests without moments, this calculation in HSE06 missed 25 measured lines of B to Ti by 0.45 eV on average, mostly on the low side."}, "notes": ["The hole leaves the supercell charged. The DFT code adds 0.77 eV for its periodic images, with the electrons' permittivity of 3.2 that it gives in r²SCAN.", "Counted from the valence band's top, an energy tells as much of that top as of the atom's charge, and a spectrum that is counted from the Fermi level would lie higher.", "The sites of Mg are numbered as the structure lists them, and a value without a site is the mean over its atoms.", "The energies are the calculation's own, with no measured line to set their scale. In the supercell, the DFT code's search for a lower state of the electrons was off. Satellites, vibrations and surfaces are left out.", "The remaining notes are on the crystal's structure and ground state.", "The gap in r²SCAN is typically 20 to 30% too narrow, by our tests."], "values": {"binding_energy_from_the_valence_band_top_eV": 47.06, "binding_energy_from_the_valence_band_top_by_site_eV": {"Mg1": 47.04, "Mg2": 47.05, "Mg3": 47.09}, "counted_from": "the valence band's top"}, "structure": {"cell": {"a": 5.164, "b": 8.94, "c": 5.163, "beta": 109.51}, "sites": [["Mg", "2a", 0, 0, 0], ["Mg", "4g", 0, 0.3346, 0], ["Mg", "4h", 0, 0.1669, 0.5], ["Zn", "2d", 0, 0.5, 0.5], ["O", "4i", 0.2467, 0, 0.7535], ["O", "8j", 0.2472, 0.1687, 0.2479]], "relaxed_in": "r²SCAN", "starting_structure": "a calculated one from the Alexandria database"}, "ground_state": {"method": "r²SCAN", "program": "dft", "energy_above_hull_meV_per_atom": 15, "magnetic_order": "none"}, "notes_on_the_results": {"notes": ["The same calculation in plain r²SCAN gives a mean of 49.29 eV. Part of that difference is the core's own, and alike in all of the element's crystals.", "The energies include +0.12 eV, by which a finer search of the k-points moves their zero in the ground state's own functional."]}, "run_times": {"this_property": ["HSE06 single point (12 atoms, 45 k-points): 7 s on 16 vCPUs (AMD EPYC).", "r²SCAN DFPT permittivity and Born charges with their ground state (12 atoms, 84 k-points, further k-points of its own for the field's response): 10 s on 16 vCPUs (AMD EPYC).", "pydefect, image-charge correction: 2 s on 4 vCPUs (Intel Xeon).", "HSE06 ΔSCF core-level binding energy from a ground state and a spin-polarised core-hole run, 3 runs (60 atoms, 9 k-points): 5.5 to 11 min each on 16 vCPUs, summing to 23 min.", "r²SCAN single point (12 atoms, 45 k-points): 7 s on 4 vCPUs (Intel Xeon).", "r²SCAN ΔSCF core-level binding energy from a ground state and a spin-polarised core-hole run, 3 runs (60 atoms, 9 k-points): 27 to 42 s each on 16 vCPUs, summing to 1.8 min.", "Together these used 6.7 vCPU-hours."]}}